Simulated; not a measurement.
{"formula": "VCl3", "space_group": "R-3", "property": "relaxed structure and ground state", "method": {"name": "optB86b-vdW", "program": "VASP 6.6.1", "in_general": "The crystal is relaxed with density functional theory in VASP, a plane-wave PAW code, using optB86b-vdW, a nonlocal van der Waals functional, with spin. DFT starts from a learned potential's guess (PET-MAD or PET-OMat) where that lies near the starting structure, and from the starting structure too where the guess goes far. A few collinear magnetic orders are tried wherever a moment survives, and the relaxation keeps the starting symmetry unless such an order lowers it. All this is at 0 K, for perfectly ordered crystals, without zero-point energy, spin–orbit coupling or a Hubbard U. VASP gives the energies, forces and stresses, and our own optimiser moves the atoms and the cell, with the stress corrected for the finite cutoff.", "caveats": ["This functional's exchange is a GGA's, which makes a magnetic insulator's gap far too narrow, or closes it. In our test rev-vdW-DF2 gave NiCl₂ 1.0 eV, where HSE06 gave 4.2.", "The ground state's runs didn't search the filling of the open d or f shell, so a state of lower energy, perhaps with a gap, may have been missed."]}, "notes": ["This functional's exchange is a GGA's, which makes a magnetic insulator's gap far too narrow, or closes it. In our test rev-vdW-DF2 gave NiCl₂ 1.0 eV, where HSE06 gave 4.2."], "caution": "Some of these results are doubtful; see the notes after them.", "structure": {"cell": {"a": 5.935, "c": 17.256}, "sites": [["V", "6c", 0, 0, 0.1667], ["Cl", "18f", 0.0002, 0.3465, 0.4212]], "relaxed_in": "optB86b-vdW", "starting_structure": "a measured one from the Crystallography Open Database", "before_relaxation": {"space_group": "R-3", "cell": {"a": 6.012, "c": 17.34}, "sites": [["V", "6c", 0, 0, 0.1667], ["Cl", "18f", 0, 0.3333, 0.422]]}}, "values": {"volume_Å3_per_atom": 21.93, "density_g_per_cm3": 2.98, "formation_energy_eV_per_atom": -1.465, "band_gap_eV": 0.0, "magnetic_order": "ferromagnetic", "net_spin_moment_μB_per_formula_unit": 2.0, "largest_atomic_spin_moment_μB": 1.7}, "measured": ["Measured at an unlisted temperature: a = 6.012 Å and c = 17.340 Å (Klemm and Krose, Zeitschrift für anorganische und allgemeine Chemie 253, 218, 1947; COD 1536707). Cells that old were often given in kX units, and so may be 0.2% too short. The relaxed volume is 3.0% smaller. In the measured cell, the relaxed fractional coordinates put every atom within 0.08 Å of its measured place."], "notes_on_the_results": {"notes": ["Relaxed VCl₃: space group R-3, 8 atoms in the primitive cell, 21.93 Å³ per atom, 2.98 g/cm³", "Neighbours: V has 6 Cl at 2.37 Å [VCl₆ octahedron]. Cl has 2 V at 2.37 Å (93° apart). The shortest V–V distance is 3.43 Å.", "The strongest bonds, judged by their lengths, form layers, and the shortest contact between those is Cl–Cl at 3.60 Å.", "DFT ends in this structure both from the starting structure and from a learned potential's guess.", "Formation energy: −1.465 eV per atom, from bcc V (space group Im-3m) and Cl₂ molecules.", "Magnetism: undecided, since the lowest states are too close to rank with confidence. One has opposed spins and no net moment, and the results here are for another, which is ferromagnetic, with a net moment of 2.00 μB per formula unit (μ₀M = 0.266 T). The moments within atomic spheres, whose radii are about 0.4 of each atom's shortest bond and so grow with it, are V 1.70 μB.", "This is the lowest state found from 14 collinear starts. On the structure relaxed from parallel spins, rougher runs with fewer k-points give the states these energies in meV per V, by the share of V–V pairs that are opposed: parallel, 0; none at 3.43 Å, all at 5.75 Å and all at 6.69 Å, +5.8; 1/3 at 3.43 Å, none at 5.75 Å and 1/3 at 6.69 Å, +33; 1/3 at 3.43 Å, none at 5.75 Å and 4/9 at 6.69 Å, +35; all at 3.43 Å, all at 5.75 Å and 1/3 at 6.69 Å, +121. With each relaxed and with the full k-points, the best other state lies 5.6 meV per V higher. The list leaves out further states, from +36 up.", "The V ions lie on a symmetry axis with their d level partly filled. Uniform strains that split it led to no clearly lower state, but no run started from a Jahn–Teller distortion that alternates from ion to ion. So optB86b-vdW could have missed a gap that needs such a distortion, or an order of the orbitals or charges.", "Band gap (optB86b-vdW): none, so it is a metal. The density of states at the Fermi level, averaged over about 0.1 eV, is 0.93 per eV per atom. Its spin polarisation is 100%, in favour of the majority spin. It is a half-metal: the minority spin has a gap of 3.07 eV, with the Fermi level 1.91 eV above the gap's lower edge."]}, "run_times": {"this_calculation": ["VASP, optB86b-vdW single point, 12 runs (8 atoms, light settings): from 27 s (3×3×3 k-mesh, spin-polarised) to 2.2 min (4×4×4 k-mesh, spin-polarised) on 16 vCPUs, summing to 14 min.", "VASP, optB86b-vdW single point, 7 runs (spin-polarised, light settings): from 68 s (16 atoms, 49 k-points) to 11 min (32 atoms, 32 k-points) on 32 vCPUs (AMD EPYC), summing to 25 min.", "The learned potential PET-OMat, finite-difference Hessian to precondition DFT's relaxation, 10 runs: from 8 s (8 atoms) to 15 s (32 atoms) on 4 vCPUs (AMD EPYC), summing to 1.8 min.", "VASP, optB86b-vdW relaxation, 5 runs (8 atoms, spin-polarised): from 3.1 min (50 k-points, 4 steps) to 17 min (100 k-points, 9 steps) on 16 vCPUs, summing to 44 min.", "VASP, optB86b-vdW relaxation, 5 runs (spin-polarised): from 14 min (16 atoms, 256 k-points, 3 steps) to 2.4 h (32 atoms, 128 k-points, 3 steps) on 32 vCPUs (AMD EPYC), summing to 5.9 h.", "VASP, optB86b-vdW single point with band energies (8 atoms, 8×8×8 k-mesh, bands at 184 k-points, spin-polarised): 5.8 min on 16 vCPUs (AMD EPYC).", "Together these used 219 vCPU-hours."]}}